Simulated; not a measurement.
{"series": "the step Si–Si + HF → Si–F + H–Si, at the O vacancy of amorphous SiO₂ in a stack of amorphous SiO₂ on amorphous InGaZnO₄, by its depth at interface 2, amorphous InGaZnO₄ over amorphous SiO₂", "what_changes": "its depth, and with it the local bonds and strain, which differ from site to site", "about": "These values are gathered from the members' own records, and the series may have further members that aren't given here. A pair of members is compared in the methods that have both. The methods disagree on it if two put it in opposite orders, each by more than any stated margin, and it's otherwise too close to tell if one is within that margin. Signs are counted likewise. A percentage is null where the mean size is within the margin. Agreement between methods doesn't show that they're right.", "quantities": [{"quantity": "the barrier from the start, in eV", "methods_and_checks": ["Plane-wave PAW DFT, with waves that fade out about a cutoff of 510 eV and end at 561, the one k-point (¼, ¼, ¼) and 0.01 eV of Gaussian smearing. A learned potential proposed each route, and r²SCAN and HSE06 each relaxed its ends and its elastic band, unless a member's note says otherwise. The other hybrids are single points on HSE06's path, and the other functionals on r²SCAN's. Each member has its own lowest route, so the partner atoms can differ, as well as what the series changes. A route has a start and an end. Each is this route's own local minimum, with the reactants or the products side by side, and their lowest form can lie well under it. A site alone was relaxed once from the clean stack's structure, with no search for lower forms. Against 10 measured activation energies of H₂'s reaction with dangling bonds and of the H's loss, with zero-point terms, HSE06 was 0.35 eV off on average (16% of their size). That missed our marks, but beat predicting no change between like cases. The others' mean misses were: HISS 0.36 eV (17%), r²SCAN 0.39 eV (18%). At the Si and Ge of a channel, its barriers counted from H₂ in the gas were on average 0.33 eV too low (21%), and its energies to free an H atom 0.48 eV too high (18%). Some of the measured barriers count from H₂ dissolved in the oxide, which could move that first error by 0.1 eV (6%) either way. Those are all in Si, SiGe, SiC or SiO₂, and no other material's, passivant's or step's energy was checked."], "members": [{"member": "at a depth of 1.3 Å (O99, which was bonded to four O)", "note": "The two paths differ in whether Zn51–O103 changes, so some of the functionals' spread may come from that.", "HSE06": 1.44, "HISS": 1.55, "r²SCAN": 1.35, "r²SCAN+rVV10": 1.34, "RPBE": 1.38}, {"member": "at a depth of 5.9 Å (O96, which was bonded to four O)", "note": "In r²SCAN an atom over 5 Å away moves by over 0.4 Å between the ends, so the energies may include a change in the stack itself. In r²SCAN another route's start, with the reactants placed otherwise, lies 0.06 eV under this one's, so the barrier from there is that much higher.", "HSE06": 1.67, "HISS": 1.74, "r²SCAN": 1.54, "r²SCAN+rVV10": 1.53, "RPBE": 1.73}], "agreement": {"margin": 0.05, "all methods": {"on_each_member's_sign": {"agree": 2, "disagree": 0}, "on_each_pair's_order": {"agree": 1, "disagree": 0}}, "HISS against HSE06": {"on_each_member's_sign": {"agree": 2, "disagree": 0}, "on_each_pair's_order": {"agree": 1, "disagree": 0}, "mean_difference": 0.09, "mean_absolute_difference_as_percent_of_the_mean_size": 5.8, "mean_absolute_difference_in_changes_between_members_as_percent_of_their_mean_size": 17.4}, "r²SCAN against HSE06": {"on_each_member's_sign": {"agree": 2, "disagree": 0}, "on_each_pair's_order": {"agree": 1, "disagree": 0}, "mean_difference": -0.11, "mean_absolute_difference_as_percent_of_the_mean_size": 7.1, "mean_absolute_difference_in_changes_between_members_as_percent_of_their_mean_size": 17.4}, "r²SCAN+rVV10 against HSE06": {"on_each_member's_sign": {"agree": 2, "disagree": 0}, "on_each_pair's_order": {"agree": 1, "disagree": 0}, "mean_difference": -0.12, "mean_absolute_difference_as_percent_of_the_mean_size": 7.7, "mean_absolute_difference_in_changes_between_members_as_percent_of_their_mean_size": 17.4}, "RPBE against HSE06": {"on_each_member's_sign": {"agree": 2, "disagree": 0}, "on_each_pair's_order": {"agree": 1, "disagree": 0}, "mean_difference": 0.0, "mean_absolute_difference_as_percent_of_the_mean_size": 3.9, "mean_absolute_difference_in_changes_between_members_as_percent_of_their_mean_size": 52.2}}}, {"quantity": "the reverse barrier, in eV", "methods_and_checks": ["Plane-wave PAW DFT, with waves that fade out about a cutoff of 510 eV and end at 561, the one k-point (¼, ¼, ¼) and 0.01 eV of Gaussian smearing. A learned potential proposed each route, and r²SCAN and HSE06 each relaxed its ends and its elastic band, unless a member's note says otherwise. The other hybrids are single points on HSE06's path, and the other functionals on r²SCAN's. Each member has its own lowest route, so the partner atoms can differ, as well as what the series changes. A route has a start and an end. Each is this route's own local minimum, with the reactants or the products side by side, and their lowest form can lie well under it. A site alone was relaxed once from the clean stack's structure, with no search for lower forms. Against 10 measured activation energies of H₂'s reaction with dangling bonds and of the H's loss, with zero-point terms, HSE06 was 0.35 eV off on average (16% of their size). That missed our marks, but beat predicting no change between like cases. The others' mean misses were: HISS 0.36 eV (17%), r²SCAN 0.39 eV (18%). At the Si and Ge of a channel, its barriers counted from H₂ in the gas were on average 0.33 eV too low (21%), and its energies to free an H atom 0.48 eV too high (18%). Some of the measured barriers count from H₂ dissolved in the oxide, which could move that first error by 0.1 eV (6%) either way. Those are all in Si, SiGe, SiC or SiO₂, and no other material's, passivant's or step's energy was checked."], "members": [{"member": "at a depth of 1.3 Å (O99, which was bonded to four O)", "note": "The two paths differ in whether Zn51–O103 changes, so some of the functionals' spread may come from that.", "HSE06": 2.85, "HISS": 3.22, "r²SCAN": 2.82, "r²SCAN+rVV10": 2.8, "RPBE": 2.26}, {"member": "at a depth of 5.9 Å (O96, which was bonded to four O)", "note": "In r²SCAN an atom over 5 Å away moves by over 0.4 Å between the ends, so the energies may include a change in the stack itself. In r²SCAN another route's start, with the reactants placed otherwise, lies 0.06 eV under this one's, so the barrier from there is that much higher.", "HSE06": 2.01, "HISS": 2.24, "r²SCAN": 2.06, "r²SCAN+rVV10": 2.08, "RPBE": 1.62}], "agreement": {"margin": 0.05, "all methods": {"on_each_member's_sign": {"agree": 2, "disagree": 0}, "on_each_pair's_order": {"agree": 1, "disagree": 0}}, "HISS against HSE06": {"on_each_member's_sign": {"agree": 2, "disagree": 0}, "on_each_pair's_order": {"agree": 1, "disagree": 0}, "mean_difference": 0.3, "mean_absolute_difference_as_percent_of_the_mean_size": 12.3, "mean_absolute_difference_in_changes_between_members_as_percent_of_their_mean_size": 16.7}, "r²SCAN against HSE06": {"on_each_member's_sign": {"agree": 2, "disagree": 0}, "on_each_pair's_order": {"agree": 1, "disagree": 0}, "mean_difference": 0.01, "mean_absolute_difference_as_percent_of_the_mean_size": 1.6, "mean_absolute_difference_in_changes_between_members_as_percent_of_their_mean_size": 9.5}, "r²SCAN+rVV10 against HSE06": {"on_each_member's_sign": {"agree": 2, "disagree": 0}, "on_each_pair's_order": {"agree": 1, "disagree": 0}, "mean_difference": 0.01, "mean_absolute_difference_as_percent_of_the_mean_size": 2.5, "mean_absolute_difference_in_changes_between_members_as_percent_of_their_mean_size": 14.3}, "RPBE against HSE06": {"on_each_member's_sign": {"agree": 2, "disagree": 0}, "on_each_pair's_order": {"agree": 1, "disagree": 0}, "mean_difference": -0.49, "mean_absolute_difference_as_percent_of_the_mean_size": 20.2, "mean_absolute_difference_in_changes_between_members_as_percent_of_their_mean_size": 23.8}}}, {"quantity": "the reaction energy, in eV", "methods_and_checks": ["Plane-wave PAW DFT, with waves that fade out about a cutoff of 510 eV and end at 561, the one k-point (¼, ¼, ¼) and 0.01 eV of Gaussian smearing. A learned potential proposed each route, and r²SCAN and HSE06 each relaxed its ends and its elastic band, unless a member's note says otherwise. The other hybrids are single points on HSE06's path, and the other functionals on r²SCAN's. Each member has its own lowest route, so the partner atoms can differ, as well as what the series changes. A route has a start and an end. Each is this route's own local minimum, with the reactants or the products side by side, and their lowest form can lie well under it. A site alone was relaxed once from the clean stack's structure, with no search for lower forms. Against 10 measured activation energies of H₂'s reaction with dangling bonds and of the H's loss, with zero-point terms, HSE06 was 0.35 eV off on average (16% of their size). That missed our marks, but beat predicting no change between like cases. The others' mean misses were: HISS 0.36 eV (17%), r²SCAN 0.39 eV (18%). At the Si and Ge of a channel, its barriers counted from H₂ in the gas were on average 0.33 eV too low (21%), and its energies to free an H atom 0.48 eV too high (18%). Some of the measured barriers count from H₂ dissolved in the oxide, which could move that first error by 0.1 eV (6%) either way. Those are all in Si, SiGe, SiC or SiO₂, and no other material's, passivant's or step's energy was checked."], "members": [{"member": "at a depth of 1.3 Å (O99, which was bonded to four O)", "note": "The two paths differ in whether Zn51–O103 changes, so some of the functionals' spread may come from that.", "HSE06": -1.41, "HISS": -1.67, "r²SCAN": -1.47, "r²SCAN+rVV10": -1.46, "RPBE": -0.88}, {"member": "at a depth of 5.9 Å (O96, which was bonded to four O)", "note": "In r²SCAN an atom over 5 Å away moves by over 0.4 Å between the ends, so the energies may include a change in the stack itself. In r²SCAN another route's start, with the reactants placed otherwise, lies 0.06 eV under this one's, so the barrier from there is that much higher.", "HSE06": -0.33, "HISS": -0.5, "r²SCAN": -0.52, "r²SCAN+rVV10": -0.55, "RPBE": 0.11}], "agreement": {"margin": 0.05, "all methods": {"on_each_member's_sign": {"agree": 1, "disagree": 1}, "on_each_pair's_order": {"agree": 1, "disagree": 0}}, "HISS against HSE06": {"on_each_member's_sign": {"agree": 2, "disagree": 0}, "on_each_pair's_order": {"agree": 1, "disagree": 0}, "mean_difference": -0.215, "mean_absolute_difference_as_percent_of_the_mean_size": 24.7, "mean_absolute_difference_in_changes_between_members_as_percent_of_their_mean_size": 8.3}, "r²SCAN against HSE06": {"on_each_member's_sign": {"agree": 2, "disagree": 0}, "on_each_pair's_order": {"agree": 1, "disagree": 0}, "mean_difference": -0.125, "mean_absolute_difference_as_percent_of_the_mean_size": 14.4, "mean_absolute_difference_in_changes_between_members_as_percent_of_their_mean_size": 12.0}, "r²SCAN+rVV10 against HSE06": {"on_each_member's_sign": {"agree": 2, "disagree": 0}, "on_each_pair's_order": {"agree": 1, "disagree": 0}, "mean_difference": -0.135, "mean_absolute_difference_as_percent_of_the_mean_size": 15.5, "mean_absolute_difference_in_changes_between_members_as_percent_of_their_mean_size": 15.7}, "RPBE against HSE06": {"on_each_member's_sign": {"agree": 1, "disagree": 1}, "on_each_pair's_order": {"agree": 1, "disagree": 0}, "mean_difference": 0.485, "mean_absolute_difference_as_percent_of_the_mean_size": 55.7, "mean_absolute_difference_in_changes_between_members_as_percent_of_their_mean_size": 8.3}}}]}